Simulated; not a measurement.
{"formula": "BaYMg6", "space_group": "P-6m2", "property": "orbital make-up of the electronic states", "method": {"name": "r²SCAN, with Löwdin's projections of the states", "program": "our DFT code", "known_error": "In our tests on 61 crystals, our DFT code and VASP agreed within 0.05 eV on a centre and 1 point on a share nine times in ten, but another choice of orbitals often changes a share by 10 to 60% of itself, and typically moves a centre by 0.1 eV, or by 0.3 for an early metal's d and 0.7 for a metal's p."}, "notes": ["Our DFT code projects the states on free atoms' orbitals, made orthogonal by Löwdin's method, and our own script averages over energy, so counts and shares are approximate.", "A shell's centre is the mean energy of the middle 80% of its filled states, over all its element's atoms, and its marks are the means around their 10% and 90% points. Its count includes its share of the bonds, so a formally empty shell has one too.", "Energies are from the Fermi level, and states are counted down to −17 eV. A shell may have gaps between its marks, so its centre is a mean and needn't be a level. Weight in a distant band can pull a mark far out, and the centre too.", "Densities of states are of both spins, and are converged to about 5%, except beside narrow peaks and in dips. Those at the Fermi level are averaged over about 0.1 eV, so beside a steep edge they take in its tail.", "The rest of the states lies in shells that aren't named, such as most elements' outer s, or in no orbital, as between the atoms. Most metals' empty p shells aren't projected on, so their neighbours' counts and shares take in part of that weight.", "The empty d shell of Ba is projected on for the shares, and not for the counts.", "The d shells of Ba and Y are wide enough to take in part of the neighbours' states, so their weight in the filled states and at the Fermi level can be too high.", "These states are calculated without spin–orbit coupling, which would split Ba 5p."], "structure": {"cell": {"a": 7.019, "c": 5.305}, "sites": [["Ba", "1a", 0, 0, 0], ["Y", "1d", "1/3", "2/3", 0.5], ["Mg", "3j", 0.5032, 0.4968, 0], ["Mg", "3k", 0.8177, 0.1823, 0.5]], "relaxed_in": "r²SCAN", "starting_structure": "a calculated one from the Alexandria database"}, "values": {"filled_shells": {"Ba 5p": {"electrons_per_atom": 6.0, "centre_eV": -13.66, "lower_mark_eV": -13.7, "upper_mark_eV": -13.6}, "Y 4d": {"electrons_per_atom": 2.8, "centre_eV": -0.96, "lower_mark_eV": -2.5, "upper_mark_eV": -0.1}}, "states_at_the_fermi_level_per_eV_per_atom": 0.85, "mean_states_per_eV_per_atom_in_ranges_from_the_fermi_level": {"−1.5 to 0 eV": 0.59, "−0.3 to 0 eV": 0.81, "0 to 0.3 eV": 0.74, "0 to 1.5 eV": 0.61}, "shares_at_the_fermi_level_percent": {"Y 4d": 32, "Ba 5d": 30, "the rest": 38}, "states_at_the_fermi_level_per_eV_per_atom_of_its_element": {"Ba 5d": 2.0, "Y 4d": 2.17}}, "ground_state": {"method": "r²SCAN", "program": "our DFT code", "energy_above_hull_meV_per_atom": 108, "magnetic_order": "none"}, "notes_on_the_results": {"notes": ["Within 1.5 eV of the Fermi level the density of states, per eV and atom and averaged over about 0.1 eV, is highest (0.85) at −0.10 eV. It stays above half of that from −1.23 to +0.68 eV. Within 1.5 eV of the Fermi level it is lowest (0.34) at −1.35 eV."]}, "run_times": {"this_property": ["Our DFT code, r²SCAN single point with density of states, 2 runs (8 atoms, 252 k-points, 1,573-point k-mesh for the density of states): 77 to 88 s each on 4 vCPUs (Intel Xeon).", "Of these, the runs added for the analysis of the shells (methods run: r²SCAN) used 5.9 vCPU-minutes.", "Of these, the runs added for the analysis of the Fermi level (methods run: r²SCAN) used 5.1 vCPU-minutes.", "A calculation may also rest on runs that weren't added for it."]}}